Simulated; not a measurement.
{"film": "amorphous In–Zn oxide (In:Zn = 5:1)", "defect": "an oxygen vacancy", "method": "Plane-wave PAW DFT in VASP 6.6.1, with the potentials In_d, Ga_d_GW, Zn, O and H, at 450 eV, in a periodic amorphous cell of about 72 metal atoms, made self-consistent at the one k-point (¼, ¼, ¼). Each run begins with a rough one in PBEsol, which in a charged cell gives a BRMIX warning, as it starts from neutral atoms. Every run is a single point at a structure that r²SCAN relaxed in our DFT code, in a cell that a learned potential had quenched. A defect's structure is a minimum from a search about one site. It needn't be the lowest there, nor its charge the stable one. The cell has one defect for about 100 O, and a uniform background cancels any charge. Its O are matched to the perfect film's by the least movement, which also names any vacant site, and a distance from the defect is from the nearest of that site and its H. r²SCAN and LAK are meta-GGAs, and HSE06 is a screened hybrid. A shift is a core electron's binding energy, as XPS sees it, less its element's mean in the perfect cell. An initial-state shift has no hole, and is that of the depth of r²SCAN's 1s level, for the metals too. A shift with the hole comes from the cost in total energy of taking an electron from one atom's O 1s, In 3d, Ga 2p or Zn 2p shell and out of the cell, while the valence electrons relax, without spin, and the atoms and the other core electrons are held. That cost less the 1s level's depth is set against its mean over eight O, or two atoms of that metal, drawn at random from the perfect cell, and the difference is added to the initial-state shift. A defect's cell is aligned with the perfect one on the levels of the half of the atoms that lie furthest from the defect. The atoms described are any hydroxyl's O, the nearest metal to any H on metal and, where electrons are trapped, the nearby metal or pair of metals whose spheres gain most s electrons in r²SCAN. Beside an H, those must also match the metals that hold the electrons in our DFT code. If that leaves no O or no metal, the most changed one is added, which is that within 4 Å whose 1s level the defect moves most, up or down. In, Ga and Zn count as bonded to O within 2.65, 2.35 and 2.5 Å, and to H within 2.45, 2.2 and 2.25, and H to O within 1.3. Sites with no such form, which can be most of them, give no value. Two sites that lead to one form count once, and a quantity is over those that have it in all its methods.", "film's_making": "The film is modelled by 7 cubic, periodic and stoichiometric cells of 174 atoms, with no surface and no hydrogen of their own. A learned potential cooled each from a melt, at 30 K/ps from 1,900 to 700 K, at no pressure. Most compositions were cooled more slowly, but those like this one then tend to crystallise. 1 more of this film's cells was dropped for beginning to crystallise. r²SCAN relaxed the cells to zero pressure, though a cube keeps a shear stress of about 1 GPa, and aged them: it put a vacancy (neutral, and +2) or a proton at each O, or a hydride beside each metal atom, relaxed, undid that and relaxed again, and kept any form that was over 0.04 eV lower with no O–O or metal–metal bond. A wider search can still find lower ones. A sputtered or ALD film isn't made so, and its structure may differ.", "known_errors": "An initial-state shift can have the wrong sign beside a defect: in our first 450 or so defects, r²SCAN's hole added 0.4 to 1.0 eV at a hydroxyl, and took 0.3 to 1.0 eV from a metal with trapped electrons, 0.2 ± 0.1 from a hydride's metal and 0.1 ± 0.2 from an O beside a vacancy. Beside a charged defect that was alone, with no free carriers, the shifts would be roughly 0.2 eV higher for each positive charge and lower for each negative one, which can be 100% of them, and that isn't added. The few drawn atoms leave the zero of the shifts with a hole unsure by about 0.04 eV, or 8% of a shift of 0.5 eV. In five defects' cells, a cutoff of 600 eV or four k-points moved r²SCAN's shifts by at most 0.01 eV, or 2% of their mean size. Between gases, such shifts were within about 5% of those of PySCF with all electrons, though each metal had only two or three gases. No larger cell was tried, and no second code has repeated a film.", "lab_check": "Against hydroxyls' measured O 1s shifts in eight crystalline hydroxides and oxyhydroxides, r²SCAN's were 14% (0.16 eV) off on average, mostly too small, which passes our bar of 25%. LAK's and HSE06's were 12% off. In amorphous InGaZnO₄, ZnGa₂O₄ and ZnAl₂O₄, seven separations of O 1s from a metal's line, less the same in that metal's own oxide, were 92% (0.23 eV) off in r²SCAN, which misses that bar, though the sources themselves scatter by 0.1 to 0.3 eV. The shifts of metal–metal bonds in GaSe and InSe had the right sign and were 33% too small, but are too few for a test. No shift at a vacancy or a hydride was checked.", "summary_of": "XPS shifts", "density_g/cm³": 6.63, "cells": 7, "the In 3d shift of a metal with a share of the trapped electrons at charge 0, with the hole, in eV": {"values": 32, "how_many_of_those_are_of_a_form_that": {"relaxes to another structure in HSE06": 4, "is shallow in r²SCAN, and may ionise in a larger cell": 18, "leaves a lasting rearrangement of the film": 4}, "mean": {"r²SCAN": -0.24, "LAK": -0.28, "HSE06": -0.3}, "standard_deviation": {"r²SCAN": 0.27, "LAK": 0.28, "HSE06": 0.31}, "least": {"r²SCAN": -0.69, "LAK": -0.75, "HSE06": -0.82}, "most": {"r²SCAN": 0.39, "LAK": 0.39, "HSE06": 0.4}, "mean_by_the_atom's_neighbours,_or_for_a_hydroxyl's_H_by_its_O's": {"3 O (9 values)": {"r²SCAN": -0.19, "LAK": -0.22, "HSE06": -0.22}, "4 O (16 values)": {"r²SCAN": -0.24, "LAK": -0.28, "HSE06": -0.3}, "5 O (7 values)": {"r²SCAN": -0.3, "LAK": -0.34, "HSE06": -0.38}}}, "the In 3d shift of the most changed metal within 4 Å at charge +2, with the hole, in eV": {"values": 28, "how_many_of_those_are_of_a_form_that": {"lies over another that a wider search found at its site": 7, "leaves a lasting rearrangement of the film": 6, "relaxes to another structure in HSE06": 1}, "mean": {"r²SCAN": 0.31, "LAK": 0.31, "HSE06": 0.36}, "standard_deviation": {"r²SCAN": 0.27, "LAK": 0.28, "HSE06": 0.3}, "least": {"r²SCAN": -0.13, "HSE06": -0.12}, "most": {"r²SCAN": 0.75, "LAK": 0.75, "HSE06": 0.9}, "mean_by_the_atom's_neighbours,_or_for_a_hydroxyl's_H_by_its_O's": {"4 O (6 values)": {"r²SCAN": 0.57, "LAK": 0.55, "HSE06": 0.66}, "5 O (18 values)": {"r²SCAN": 0.27, "LAK": 0.26, "HSE06": 0.31}, "6 O (4 values)": {"r²SCAN": 0.11, "LAK": 0.13, "HSE06": 0.12}}}, "the O 1s shift of the most changed O within 4 Å at charge +2, with the hole, in eV": {"values": 34, "how_many_of_those_are_of_a_form_that": {"lies over another that a wider search found at its site": 8, "leaves a lasting rearrangement of the film": 7, "relaxes to another structure in HSE06": 1}, "mean": {"r²SCAN": 0.33, "LAK": 0.35, "HSE06": 0.35}, "standard_deviation": {"r²SCAN": 0.37, "LAK": 0.38, "HSE06": 0.39}, "least": {"r²SCAN": -0.76, "LAK": -0.76, "HSE06": -0.79}, "mean_by_the_atom's_neighbours,_or_for_a_hydroxyl's_H_by_its_O's": {"In2Zn (4 values)": {"r²SCAN": 0.04, "LAK": 0.04, "HSE06": 0.03}, "In3 (7 values)": {"r²SCAN": 0.16, "LAK": 0.19}, "In3Zn (8 values)": {"r²SCAN": 0.44, "LAK": 0.46, "HSE06": 0.46}, "In4 (13 values)": {"r²SCAN": 0.44, "LAK": 0.46, "HSE06": 0.47}}}, "the O 1s shift of the most changed O within 4 Å at charge 0, with the hole, in eV": {"values": 21, "how_many_of_those_are_of_a_form_that": {"relaxes to another structure in HSE06": 2, "is shallow in r²SCAN, and may ionise in a larger cell": 12, "leaves a lasting rearrangement of the film": 2}, "mean": {"r²SCAN": 0.05, "LAK": 0.03, "HSE06": 0.03}, "standard_deviation": {"r²SCAN": 0.39, "LAK": 0.39, "HSE06": 0.4}, "mean_by_the_atom's_neighbours,_or_for_a_hydroxyl's_H_by_its_O's": {"In2Zn2 (3 values)": {"r²SCAN": 0.02, "LAK": -0.02, "HSE06": 0.0}, "In3 (4 values)": {"r²SCAN": -0.48, "LAK": -0.5, "HSE06": -0.52}, "In3Zn (8 values)": {"r²SCAN": 0.3, "LAK": 0.28, "HSE06": 0.28}, "In4 (4 values)": {"r²SCAN": 0.21, "LAK": 0.19, "HSE06": 0.19}}}, "the Zn 2p shift of the most changed metal within 4 Å at charge +2, with the hole, in eV": {"values": 6, "how_many_of_those_are_of_a_form_that": {"lies over another that a wider search found at its site": 1, "leaves a lasting rearrangement of the film": 1}, "mean": {"r²SCAN": 0.66, "LAK": 0.68, "HSE06": 0.68}, "standard_deviation": {"r²SCAN": 0.19, "LAK": 0.22, "HSE06": 0.2}, "least": {"r²SCAN": 0.44, "LAK": 0.42, "HSE06": 0.45}, "most": {"r²SCAN": 0.91, "LAK": 0.97, "HSE06": 0.93}}, "the change from the perfect film in the mean initial-state shift of the O within 4 Å of the defect at charge +2, in eV": {"values": 34, "how_many_of_those_are_of_a_form_that": {"lies over another that a wider search found at its site": 8, "leaves a lasting rearrangement of the film": 7, "relaxes to another structure in HSE06": 1}, "standard_deviation": {"r²SCAN": 0.13}, "least": {"r²SCAN": -0.13}, "most": {"r²SCAN": 0.34}}, "the change from the perfect film in the mean initial-state shift of the O within 4 Å of the defect at charge 0, in eV": {"values": 21, "how_many_of_those_are_of_a_form_that": {"relaxes to another structure in HSE06": 2, "is shallow in r²SCAN, and may ionise in a larger cell": 12, "leaves a lasting rearrangement of the film": 2}, "mean": {"r²SCAN": 0.06}, "standard_deviation": {"r²SCAN": 0.09}, "least": {"r²SCAN": -0.18}, "most": {"r²SCAN": 0.22}}, "the change from the perfect film in the number of the cell's O with an initial-state shift of over +0.8 eV at charge +2": {"values": 34, "how_many_of_those_are_of_a_form_that": {"lies over another that a wider search found at its site": 8, "leaves a lasting rearrangement of the film": 7, "relaxes to another structure in HSE06": 1}, "mean": {"r²SCAN": 0.38}, "least": {"r²SCAN": -1.0}, "most": {"r²SCAN": 4.0}}, "the change from the perfect film in the number of the cell's O with an initial-state shift of over +0.8 eV at charge 0": {"values": 21, "how_many_of_those_are_of_a_form_that": {"relaxes to another structure in HSE06": 2, "is shallow in r²SCAN, and may ionise in a larger cell": 12, "leaves a lasting rearrangement of the film": 2}, "mean": {"r²SCAN": 0.24}, "standard_deviation": {"r²SCAN": 0.89}, "least": {"r²SCAN": -1.0}, "most": {"r²SCAN": 3.0}}}